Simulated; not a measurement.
{"formula": "Na3Ca2TaO6", "space_group": "Fddd", "property": "electric field gradients and quadrupole couplings", "method": {"name": "r²SCAN", "program": "dft", "known_error": "In our tests on 74 crystals, 83 quadrupole couplings of various elements lay typically 10% from the measured ones, and within 25% four times in five, though small ones can be far off."}, "notes": ["The gradients are for atoms at rest. Vzz is the tensor's principal value of largest size. A coupling is the size of eQVzz/h, for the isotope's tabulated quadrupole moment Q (Stone, IAEA, INDC(NDS)-0833, 2021). A site's number counts its element's sites in the structure's order.", "Spin–orbit coupling is left out, which can move the gradients at and beside Ta. In our tests it moved some heavy elements' by next to nothing, and Bi's in Bi₂Se₃ by over half.", "The remaining notes are on the crystal's structure and ground state.", "In a wide-gap oxide of Ti, V, Nb, Ta, Mo or W, the gap in r²SCAN is typically 0 to 15% below the measured edge of absorption, by our tests."], "caution": "Some of these results are doubtful; see the notes after them.", "values": {"sites": {"Na1": {"Vzz_1e21_V_per_m2": 1.88, "asymmetry": 0.86, "Vzz_axis": "along b", "isotope": "23Na", "quadrupole_coupling_size_MHz": 4.74, "highest_NQR_line_MHz": 2.65}, "Na2": {"Vzz_1e21_V_per_m2": -0.67, "asymmetry": 0.53, "Vzz_axis": "at 61° to its shortest bond (to O)", "isotope": "23Na", "quadrupole_coupling_size_MHz": 1.67, "highest_NQR_line_MHz": 0.875}, "Ca": {"Vzz_1e21_V_per_m2": 2.95, "asymmetry": 0.16, "isotope": "43Ca", "quadrupole_coupling_size_MHz": 2.91, "highest_NQR_line_MHz": 0.623}, "Ta": {"Vzz_1e21_V_per_m2": -3.73, "asymmetry": 0.71, "isotope": "181Ta", "quadrupole_coupling_size_MHz": 286, "highest_NQR_line_MHz": 58.0}, "O1": {"Vzz_1e21_V_per_m2": 1.23, "asymmetry": 0.74, "isotope": "17O", "quadrupole_coupling_size_MHz": 0.759, "highest_NQR_line_MHz": 0.21}, "O2": {"Vzz_1e21_V_per_m2": 1.42, "asymmetry": 0.35, "isotope": "17O", "quadrupole_coupling_size_MHz": 0.876, "highest_NQR_line_MHz": 0.257}}}, "structure": {"origin_choice": 2, "cell": {"a": 6.573, "b": 9.459, "c": 19.596}, "sites": [["Na", "8a", 0.125, 0.125, 0.125], ["Na", "16g", 0.125, 0.125, 0.2885], ["Ca", "16g", 0.125, 0.125, 0.4556], ["Ta", "8b", 0.125, 0.125, 0.625], ["O", "16f", 0.125, 0.4125, 0.125], ["O", "32h", 0.0907, 0.3712, 0.8014]], "relaxed_in": "r²SCAN", "starting_structure": "a measured one from the Crystallography Open Database"}, "ground_state": {"method": "r²SCAN", "program": "dft", "energy_above_hull_meV_per_atom": 0, "magnetic_order": "none"}, "notes_on_the_results": {"notes": ["Where the asymmetry is near 1, Vzz's sign and axis say little."]}, "run_times": {"this_property": ["r²SCAN single point with electric field gradients (24 atoms, 135 k-points): 8 s on 16 vCPUs (AMD EPYC)."]}}